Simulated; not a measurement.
{"step": "Al(CH3)* + H* → Al* + CH4*", "face": "Mo(321)", "about": "Part of a network of reactions for the thermal atomic layer deposition of Mo on itself. The slab was cut from the crystal at rev-vdW-DF2's lattice (a = 3.149 Å), and is 8.2 Å thick, with its lowest 45% of atoms held. It has narrow (110) terraces, between close-packed steps. In rev-vdW-DF2's tests of this slab with Cl, CO and an adatom, a finer k-mesh than the energies' moved an energy of adsorption by up to 0.02 eV (0.9%), a wider cell (where the site was the same) by 0.010 eV (0.5%), and more held layers by 0.007 eV (0.4%), where the percentages are of those energies' mean size.", "method": "Plane-wave PAW DFT in our DFT code. rev-vdW-DF2 made the structures and vibrations, from starts that learned potentials proposed, and r²SCAN+rVV10, optB88-vdW and RPBE are single points on those structures. optB88-vdW is close kin to rev-vdW-DF2, so their agreement shows little, and RPBE has no dispersion, so it binds large fragments too weakly. A star marks what is adsorbed. Each fragment is alone in its cell on a clean face, where a film that grows is crowded and rough. Energies are electronic, with no zero-point energy unless they say so. The slab is Mo66, with its lowest 30 atoms held, in a cell of 1.11 nm² by 27.5 Å, with a dipole correction. Its k-mesh is 2×2 shifted for structures and 3×3 for energies, which are extrapolated from a Gaussian smearing of 0.2 eV. Each energy had a search for lower electronic states. rev-vdW-DF2's also tested for a magnet, and the other methods have spin only where it found one. Wavenumbers are with the slab held still, so by the reduced mass the stretch of a bond to one of its atoms is too low, by up to about half where that atom is much the lighter. Reactants and products are each at their lowest found, and apart, from runs that aren't among those timed here. Atoms count as bonded within 1.22 times the sum of their covalent radii plus 0.1 Å, and hollows of different stacking aren't told apart.", "search": "The learned potential PET-MAD began 18 scans and 40 guesses with the bonds half made, and refined the lowest, which it also tried at 24 other places. Another learned potential climbed from 32 copies of the lowest tops. DFT tried 3 of the lowest paths, and a lower one may exist. Moves between sites and conformers are taken to be faster than the step. One calculator jumped between all these structures, which is the likely cause of any warning on its trajectory's energy.", "known_errors": ["Against 15 barriers of small molecules on Ru, Rh, Ir and NiAl, derived from measurements (three are those of functionals that match molecular beams, one of them RPBE), the mean absolute error was 0.41 eV (46% of the mean size) in rev-vdW-DF2, 0.50 (55%) in r²SCAN+rVV10, 0.35 (39%) in optB88-vdW and 0.16 (18%) in RPBE. On average rev-vdW-DF2 put the 7 from the gas 0.56 eV (77%) too low, the 5 splittings on the surface 0.29 eV (31%) too low and the 3 recombinations 0.28 eV (22%) too high. In rev-vdW-DF2, 29 differences between them of over 0.2 eV (0.87 on average) were 58% off, and 86% had the right sign. So rev-vdW-DF2 missed our pass mark (0.2 eV and 25%, with differences under 50% off and 85% right in sign). RPBE met it. Trends between faces are barely tested. No measured case had a halogen, a precursor or a large ligand, or was on Mo or a silicide.", "In all 26 whole reactions that were checked against tabulated enthalpies (of metal halides, carbonyls and RuO₄), all four methods put the way from the gaseous precursor to the film too far uphill, by a mean 1.6 to 1.9 eV a molecule (47% to 57% of the mean size). Their spread doesn't show this error, and how it's shared among the steps is unknown.", "A random 162 steps were searched again on PET-MAD alone, about three times as hard and from another seed. In rev-vdW-DF2 its top was over 0.1 eV lower (about 14% of a typical barrier) in 24, and that much higher in 11. Only 10 of the lower ones were converged saddles that lead to the products, and those were at most 0.5 eV lower.", "As a test of the program alone, VASP made r²SCAN+rVV10 single points on the same structures for 1099 steps of smaller fragments without spin. Its barriers differed from our DFT code's by a mean 0.004 eV (0.6% of their mean size), and by at most 0.03."], "outcome": "The top is a saddle that was converged on DFT's forces, with a negative curvature along its mode. DFT relaxations from its two sides gave the structures before and after it. Those could stop at 0.05 eV/Å, so either may be a shelf and no true minimum.", "top_above_the_reactants_eV": {"r²SCAN+rVV10": 2.01, "optB88-vdW": 1.88, "RPBE": 1.74}, "reaction_energy_eV": {"rev-vdW-DF2": 0.41, "r²SCAN+rVV10": 0.54, "optB88-vdW": 0.4, "RPBE": 0.34, "range": "0.20 eV, 47% of their mean size (0.14 eV without RPBE)", "signs": "agree"}, "rates": {"about": "By transition-state theory, at kT/h over the highest in free energy of the top and the two sides, with no tunnelling, diffusion or count of equivalent paths. Where two fragments meet, a constant is per site, and is to be multiplied by both coverages. The adsorbate's atoms vibrate harmonically on a rigid slab, with imaginary modes and those under 50 cm⁻¹ raised to that, which understates the entropy of what is loosely bound.", "°C": [200, 300, 400], "forward": {"rev-vdW-DF2_zero_point_change_to_the_top_eV": -0.04, "rev-vdW-DF2_prefactor_over_the_top_at_300_°C_per_s": "3.6e+13", "log10_rate_constant_per_s": {"rev-vdW-DF2": [-5.7, -2.2, 0.2], "r²SCAN+rVV10": [-7.4, -3.7, -1.1], "optB88-vdW": [-6.1, -2.6, -0.1], "RPBE": [-4.6, -1.4, 0.9], "range": [2.8, 2.3, 2.0], "range_without_RPBE": [1.7, 1.5, 1.3]}}, "backward": {"rev-vdW-DF2_zero_point_change_to_the_top_eV": -0.16, "rev-vdW-DF2_prefactor_over_the_top_at_300_°C_per_s": "1.6e+12", "log10_rate_constant_per_s": {"rev-vdW-DF2": [-1.4, 1.0, 2.7], "r²SCAN+rVV10": [-1.7, 0.7, 2.5], "optB88-vdW": [-1.9, 0.6, 2.3], "RPBE": [-1.0, 1.3, 3.0], "range": [0.9, 0.7, 0.7], "range_without_RPBE": [0.5, 0.4, 0.4]}}}, "in_rev-vdW-DF2": {"apart": {"Al(CH3)*": "Al to 6 Mo; C to 1 Mo", "H*": "H to 2 Mo", "Al*": "Al to 6 Mo", "CH4*": "no bond to the slab"}, "along_the_path": {"before": {"eV_against_the_top_on_the_structures_mesh": -1.78, "parting_Al1–C2_Å": 1.98, "forming_C2–H6_Å": 3.39, "bonded": "Al to 6 Mo; H to 2 Mo"}, "top": {"eV_against_the_top_on_the_structures_mesh": 0.0, "parting_Al1–C2_Å": 2.18, "forming_C2–H6_Å": 1.49, "bonded": "Al to 6 Mo"}, "after": {"eV_against_the_top_on_the_structures_mesh": -1.33, "parting_Al1–C2_Å": 4.49, "forming_C2–H6_Å": 1.1, "bonded": "Al to 6 Mo"}}, "at_the_top": {"bonds_to_the_slab_Å": {"Al1–Mo(s)": [2.6, 2.62, 2.82, 2.91, 3.02, 3.16]}, "own_bonds_Å": {"Al1–C2": 2.18, "C2–H3": 1.1, "C2–H4": 1.1, "C2–H5": 1.1, "Al1–H6": 1.79}, "bader_charge_e": 0.42, "bader_charges_e": {"Al1": 1.0, "C2": -0.48, "H3": 0.04, "H4": 0.05, "H5": 0.04, "H6": -0.22}, "work_function_eV": {"clean": 4.45, "with_it": 4.08}, "d_band_centre_of_the_bonded_atoms_when_clean_eV": -0.2, "largest_move_of_a_slab_atom_Å": 0.1, "wavenumbers_cm-1": "1386i 63 103 112 140 215 225 400 443 721 796 1109 1308 1393 1480 2918 3010 3033", "structure_Å": "Al1 0.00 0.00 0.82; C2 -0.55 -0.24 2.92; H3 -0.89 0.79 3.12; H4 -1.16 -0.93 3.51; H5 0.50 -0.39 3.23; H6 -1.21 -0.92 1.77; Mo(s) 0.98 -1.65 -1.37; Mo(s) -1.06 0.23 -1.54; Mo(s) -0.08 2.61 -0.69; Mo(s) 1.96 0.78 -0.72; Mo(s) -1.10 -2.47 0.02; Mo(s) -3.00 -0.58 0.04"}}, "run_times": ["a search for a fragment's poses with the learned potential PET-MAD (71 atoms): 124 s on 16 vCPUs (AMD EPYC).", "a search for a step's saddles with the learned potential PET-MAD (72 atoms): 1,615 s on 16 vCPUs (AMD EPYC).", "rev-vdW-DF2 search for a saddle and its ends in our DFT code, with the learned potential PET-MAD choosing the steps, 2 runs (72 atoms): 766 to 12,509 s each on 16 vCPUs (AMD EPYC, Intel Xeon).", "rev-vdW-DF2 relaxation of a slab in our DFT code (66 atoms): 29 s on 16 vCPUs (AMD EPYC).", "rev-vdW-DF2 single point on a slab in our DFT code, with a search for lower electronic states, 3 runs (66 to 72 atoms): 27 to 1,063 s each on 16 vCPUs (AMD EPYC, Intel Xeon).", "r²SCAN+rVV10 single point on a slab in our DFT code, with a search for lower electronic states, 2 runs (66 to 72 atoms): 166 to 185 s each on 16 vCPUs (AMD EPYC).", "optB88-vdW single point on a slab in our DFT code, with a search for lower electronic states, 2 runs (66 to 72 atoms): 40 to 69 s each on 16 vCPUs (AMD EPYC).", "RPBE single point on a slab in our DFT code, with a search for lower electronic states, 2 runs (66 to 72 atoms): 35 to 49 s each on 16 vCPUs (AMD EPYC).", "searches for saddles and their ends with a learned potential, and not DFT (72 atoms): 29 s on one shared H100.", "rev-vdW-DF2 force constants of an adsorbate by finite differences in our DFT code (72 atoms): 1,473 s on 16 vCPUs (Intel Xeon)."]}